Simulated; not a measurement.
{"formula": "SmCd", "space_group": "Pm-3m", "property": "relaxed structure and formation energy", "method": {"name": "r²SCAN", "program": "our DFT code", "known_error": "On compounds of trivalent lanthanides with 4f in the core in our tests, it missed measured volumes by 1.5% and five formation enthalpies by 0.1 eV per atom on average. Its competing phases and elements may have used one too. Put on one zero, their energies agreed within 0.13 meV per atom in nine of ten, but about one magnetic run in fifty ended in another state."}, "notes": ["A learned potential took the relaxation's first steps, and DFT finished it. No distortion of lower symmetry was looked for, except any that an order of spins or orbitals brings, so the crystal may be unstable against one.", "The hull is built from a list of measured and predicted phases of these elements, in the same method. Most of those were relaxed by a learned potential and then loosely by DFT, which in a few left the potential's cell as it was.", "The states at the Fermi level are averaged over about 0.1 eV.", "Sm is calculated as trivalent, with its 4f electrons held in the core, so their moment and levels are left out. Its PAW file is pslibrary's, regenerated with an added f projector that was set by agreement with VASP."], "caution": "Some of these results are doubtful; see the notes after them.", "values": {"formation_energy_eV_per_atom": -0.376, "energy_above_hull_meV_per_atom": 0, "band_gap_eV": 0.0, "states_at_fermi_level_per_eV_per_atom": 0.95, "unenhanced_sommerfeld_coefficient_mJ_per_K2_per_mol_of_atoms": 2.24, "density_g_per_cm3": 8.0, "volume_Å3_per_atom": 27.27, "magnetic_order_without_4f_moments": "ferromagnetic", "kind_of_order_is_decided_in_this_method": true, "net_moment_without_4f_moments_μB_per_formula_unit": 0.49, "dimensions_of_bonding": 3, "is_polar": false, "nearest_neighbours_Å": {"Sm–Cd": 3.28}, "neighbours": {"Sm": "8 Cd at 3.28 Å and 6 Sm at 3.79 Å", "Cd": "8 Sm at 3.28 Å [cube]"}, "shortest_distances_of_other_pairs_Å": {"Cd–Cd": 3.79}, "lowest_mixture_of_other_formulas": null, "energy_above_that_mixture_meV_per_atom": null}, "measured": ["Measured at an unlisted temperature: a = 3.800 Å (Chao and Duwez, Journal of Applied Physics 37, 2631, 1966; COD 1524195). The relaxed volume is 0.6% smaller.", "The measured magnetic order is ferromagnetic, at 77 K, by magnetisation measurements, on a polycrystal (Stewart et al., Australian Journal of Physics, 1974). The calculation holds the 4f electrons of Sm in the core, and so leaves out their moments.", "The measured Curie temperature is 194 K, by magnetisation measurements, on a polycrystal (Stewart et al., Australian Journal of Physics, 1974). The calculation holds the 4f electrons of Sm in the core, and so leaves out their moments.", "The measured melting point is 1296 K, from an assessed phase diagram (assessed by the Alloy Phase Diagram Program).", "A real order can be non-collinear, or repeat over a longer distance than any of the few arrangements that are calculated.", "Measured: volume 27.44 Å³/atom (diffraction).", "Measured: volume 26.81 Å³/atom (diffraction)."], "structure": {"cell": {"a": 3.792}, "sites": [["Sm", "1a", 0, 0, 0], ["Cd", "1b", 0.5, 0.5, 0.5]], "relaxed_in": "r²SCAN", "before_relaxation": {"source": "a measured one from the Crystallography Open Database", "space_group": "Pm-3m", "cell": {"a": 3.8}, "sites": [["Sm", "1a", 0, 0, 0], ["Cd", "1b", 0.5, 0.5, 0.5]]}}, "notes_on_the_results": {"notes": ["Its only moments lie outside the 4f shells of Sm. The real crystal's order would be set by the 4f moments, which are left out.", "The formation energy is relative to rhombohedral Sm (with weak antiferromagnetic 5d moments in r²SCAN; another order or stacking of that metal may lie slightly lower) and hcp Cd.", "No other structure of this formula was found to lie lower.", "The relaxed crystal is itself among the listed phases, one from the Materials Project, and the Materials Project or the COD lists a sample in its space group.", "Formation energies here have false steps from one lanthanide to the next. The energy above the hull mostly cancels these steps. These calculations overstate the lanthanides' contraction. In our r²SCAN tests against measured cells, insulators' volumes were typically 2% too large with Pr or Nd and 1 to 2% too small with Dy to Tm, against 0.5% too large with Y, La or Lu.", "DFT often gives a metal weak moments, outside its 4f shells, that the real one lacks, so this one's may not be real."]}, "run_times": {"relaxation_and_ground_state": ["Our DFT code, r²SCAN single point, 8 runs: from 4 s (2 atoms, 1,372 k-points, light settings) to 9 s (4 atoms, 1,024 k-points, spin-polarised, light settings) on 4 vCPUs (AMD EPYC), summing to 51 s.", "Our DFT code, r²SCAN single point (8 atoms, 512 k-points, spin-polarised, light settings): 9 s on 16 vCPUs (AMD EPYC).", "Our DFT code, r²SCAN relaxation, 3 runs (2 atoms): from 8 s (13×13×13 k-mesh, spin-polarised, 4 steps) to 16 s (4,000 k-points, spin-polarised, 4 steps) on 4 vCPUs (AMD EPYC), summing to 37 s.", "Our DFT code, r²SCAN single point with band energies (2 atoms, 4,000 k-points, bands at 140 k-points, spin-polarised): 14 s on 4 vCPUs (AMD EPYC).", "Together these used 9.2 vCPU-minutes."]}}